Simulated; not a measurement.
{"formula": "Ca2ScPd2", "space_group": "P4/mbm", "property": "Bader charges", "method": {"name": "r²SCAN, with Bader's analysis of the density", "program": "our DFT code", "known_error": "In our tests on over 100 crystals, our DFT code's and VASP's mean charges of an element differed by 0.01 e in the median, and by about 0.3 e at most, in perchlorates, where our DFT code's match a calculation with all the electrons."}, "notes": ["A Bader charge is not an oxidation state: in a salt it's usually smaller, and in an alloy it also counts how the atoms share the space.", "Our own script averages the atoms' charges, and gives any maximum of the density on a bond between two like atoms of a non-metal or metalloid to those atoms.", "Electrons between the atoms, as in an electride, count as an atom's unless the density has a maximum there."], "structure": {"cell": {"a": 7.224, "c": 4.45}, "sites": [["Ca", "4g", 0.1681, 0.6681, 0], ["Sc", "2b", 0, 0, 0.5], ["Pd", "4h", 0.3652, 0.8652, 0.5]], "relaxed_in": "r²SCAN", "starting_structure": "a calculated one from the Alexandria database"}, "values": {"mean_charges_e": {"Ca": 1.3, "Sc": 0.88, "Pd": -1.74}, "mean_basin_volumes_Å3": {"Ca": 14.7, "Sc": 21.1, "Pd": 32.8}}, "ground_state": {"method": "r²SCAN", "program": "our DFT code", "energy_above_hull_meV_per_atom": 102, "magnetic_order": "none"}, "run_times": {"this_property": ["Our DFT code, r²SCAN single point with Bader charges (10 atoms, 384 k-points): 25 s on 4 vCPUs (AMD EPYC)."]}}